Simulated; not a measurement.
{"formula": "Gd2BiAuO6", "space_group": "P-1", "property": "orbital make-up of the electronic states", "method": {"name": "r²SCAN, with Löwdin's projections of the states", "program": "our DFT code", "known_error": "In our tests on 61 crystals, our DFT code and VASP agreed within 0.05 eV on a centre and 1 point on a share nine times in ten, but another choice of orbitals often changes a share by 10 to 60% of itself, and typically moves a centre by 0.1 eV, or by 0.3 for an early metal's d and 0.7 for a metal's p."}, "notes": ["Our DFT code projects the states on free atoms' orbitals, made orthogonal by Löwdin's method, and our own script averages over energy, so counts and shares are approximate.", "A shell's centre is the mean energy of the middle 80% of its filled states, over all its element's atoms, and its marks are the means around their 10% and 90% points. Its count includes its share of the bonds, so a formally empty shell has one too.", "What a shell has below the lowest energy that is counted, as in the 2s bands of N, O and F, is left out, so its count can be short.", "r²SCAN puts Gd's filled 4f states about 3 eV too high, and its empty ones too low.", "Energies are from the valence-band top, and states are counted down to −12 eV, or −17 for Bi 6s. A shell may have gaps between its marks, so its centre is a mean and needn't be a level. Weight in a distant band can pull a mark far out, and the centre too.", "The shares of the highest filled and the lowest empty state are means over any states that are degenerate with them. Those within 0.3 eV can differ, since a flatter band nearby can outweigh that state.", "The rest of the states lies in shells that aren't named, such as most elements' outer s, or in no orbital, as between the atoms. Most metals' empty p shells aren't projected on, so their neighbours' counts and shares take in part of that weight.", "The d shell of Gd is wide enough to take in part of the neighbours' states, so its weight in the filled states can be too high.", "These states are calculated without spin–orbit coupling, which would split Au 5d, Bi 6p and Gd 4f.", "The remaining notes are on the crystal's structure and ground state.", "r²SCAN can choose the wrong magnetic order, or give one to a crystal that really has none."], "values": {"filled_shells": {"Gd 5d": {"electrons_per_atom": 1.2, "centre_eV": -3.6, "lower_mark_eV": -6.1, "upper_mark_eV": -1.7}, "Gd 4f": {"electrons_per_atom": 7.1, "centre_eV": -3.41, "lower_mark_eV": -3.8, "upper_mark_eV": -2.8}, "Bi 6s": {"electrons_per_atom": 1.8, "centre_eV": -8.35, "lower_mark_eV": -10.3, "upper_mark_eV": -0.6}, "Bi 6p": {"electrons_per_atom": 1.2, "centre_eV": -4.25, "lower_mark_eV": -5.9, "upper_mark_eV": -2.5}, "Au 5d": {"electrons_per_atom": 8.8, "centre_eV": -4.79, "lower_mark_eV": -6.8, "upper_mark_eV": -1.8}, "O 2p": {"electrons_per_atom": 4.9, "centre_eV": -3.13, "lower_mark_eV": -5.9, "upper_mark_eV": -1.4}}, "shares_within_0.3_eV_of_the_valence_band_top_percent": {"O 2p": 72, "Bi 6s": 19, "Au 5d": 3, "Gd 5d": 2, "Gd 4f": 2, "the rest": 2}, "shares_within_0.3_eV_of_the_conduction_band_bottom_percent": {"O 2p": 36, "Au 5d": 34, "Gd 5d": 11, "Bi 6p": 6, "Gd 4f": 1, "the rest": 12}, "shares_of_the_highest_filled_state_percent": {"O 2p": 72, "Bi 6s": 19, "Au 5d": 4, "Gd 4f": 2, "Gd 5d": 1, "the rest": 2}, "shares_of_the_lowest_empty_state_percent": {"Au 5d": 33, "O 2p": 32, "Gd 5d": 13, "Bi 6p": 8, "Gd 4f": 1, "the rest": 13}}, "structure": {"cell": {"a": 3.69, "b": 5.631, "c": 7.133, "alpha": 89.87, "beta": 103.03, "gamma": 91.55}, "sites": [["Gd", "2i", 0.389, 0.4716, 0.732], ["Bi", "1a", 0, 0, 0], ["Au", "1b", 0, 0, 0.5], ["O", "2i", 0.1295, 0.7948, 0.297], ["O", "2i", 0.1585, 0.3088, 0.3917], ["O", "2i", 0.477, 0.7359, 0.9755]], "relaxed_in": "r²SCAN", "starting_structure": "a calculated one, made by putting other elements into a structure from the Materials Project or the Crystallography Open Database and relaxing it with the learned potential PET-OMat"}, "ground_state": {"method": "r²SCAN", "program": "our DFT code", "energy_above_hull_meV_per_atom": 35, "magnetic_order": "antiferromagnetic"}, "notes_on_the_results": {"notes": ["The remaining notes are on the crystal's structure and ground state.", "At its size, the gap in r²SCAN is typically 20 to 40% too narrow, by our tests, and can be under half the real one."]}, "run_times": {"this_property": ["Our DFT code, r²SCAN single point with density of states (20 atoms, 100 k-points, 640-point k-mesh for the density of states, spin-polarised): 3.3 min on 16 vCPUs (Intel Xeon)."]}}